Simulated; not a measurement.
{"formula": "CrSn(SO4)2", "space_group": "C2/m", "property": "electronic permittivity and Born charges", "method": {"name": "HSE06 perturbation theory, with the ions held, on the structure from r²SCAN+U (U = 1 eV on Cr), in its magnetic order and averaged over that order's domains", "program": "dft", "known_error": "In our tests of HSE06 on 15 magnetic insulators, beside four in which it gave no value or didn't finish, the electronic permittivity was typically 6% from the measured one, and no crystal's mean error was much over 10%, except in two compounds of Eu, whose values were 20 and 51% too high."}, "notes": ["The indices and the reflectance, at normal incidence, hold well below the gap and above the vibrations, and the polarisability is by Clausius and Mossotti's relation. A single permittivity is a mean over directions, and the single index and the reflectance follow from the mean electronic permittivity. The principal indices are listed lowest first, and the birefringence is their spread.", "Tensors have x along a and y in the plane of a and b, and a Born tensor is that of the atom at its site's listed position, with a row for each direction of the field. An element's sites are numbered in the structure's order.", "The values leave out spin–orbit coupling.", "The remaining notes are on the crystal's structure and ground state.", "In our tests on oxides, the gap in r²SCAN with a U missed measured ones by 0.5 eV on average, and was about as often too wide as too narrow.", "r²SCAN+U can choose the wrong magnetic order, or give one to a crystal that really has none."], "caution": "Some of these results are doubtful; see the notes after them.", "values": {"electronic_permittivity": 3.1, "refractive_index": 1.76, "principal_refractive_indices": [1.746, 1.764, 1.773], "birefringence": 0.027, "reflectance_below_the_gap": 0.076, "electronic_polarisability_Å3_per_formula_unit": 15.9, "electronic_permittivity_tensor": [[3.06, 0, -0.03], [0, 3.11, 0], [-0.03, 0, 3.13]], "born_charges_e": [{"site": "Cr", "mean": 2.47, "tensor": [[2.19, 0, 0.3], [0, 2.41, 0], [-0.24, 0, 2.81]]}, {"site": "Sn", "mean": 3.46, "tensor": [[3.37, 0, -0.34], [0, 3.04, 0], [0.32, 0, 3.96]]}, {"site": "S", "mean": 3.96, "tensor": [[3.68, 0, 0.39], [0, 4.72, 0], [-0.24, 0, 3.48]]}, {"site": "O1", "mean": -1.43, "tensor": [[-1.77, 0, 0.58], [0, -1.02, 0], [0.76, 0, -1.51]]}, {"site": "O2", "mean": -1.72, "tensor": [[-2.04, 0, -0.87], [0, -1.19, 0], [-0.72, 0, -1.92]]}, {"site": "O3", "mean": -1.89, "tensor": [[-1.33, -1.01, -0.04], [-0.94, -2.62, 0.13], [0.08, 0.11, -1.71]]}]}, "structure": {"cell": {"a": 8.439, "b": 5.21, "c": 7.381, "beta": 91.99}, "sites": [["Cr", "2a", 0, 0, 0], ["Sn", "2c", 0, 0, 0.5], ["S", "4i", 0.3705, 0, 0.7748], ["O", "4i", 0.26, 0, 0.9194], ["O", "4i", 0.2975, 0, 0.59], ["O", "8j", 0.0241, 0.2663, 0.2109]], "relaxed_in": "r²SCAN+U (U = 1 eV on Cr)", "starting_structure": "a calculated one from the Alexandria database"}, "ground_state": {"method": "r²SCAN+U", "program": "dft", "energy_above_hull_meV_per_atom": 171, "magnetic_order": "antiferromagnetic"}, "notes_on_the_results": {"notes": ["The structure's stability wasn't tested in HSE06. In r²SCAN+U a vibration at Γ is imaginary, at 25i cm⁻¹."]}, "run_times": {"this_property": ["HSE06 single point (24 atoms, 16 k-points, spin-polarised): 7.3 min on 16 vCPUs (Intel Xeon).", "HSE06 DFPT permittivity and Born charges with their ground state (24 atoms, 16 k-points, further k-points of its own for the field's response, spin-polarised): 5.8 min on 32 vCPUs (Intel Xeon).", "Together these used 5.1 vCPU-hours."]}}